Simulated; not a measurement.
{"formula": "La2PdPt3Al4", "space_group": "P-4m2", "property": "optical response and colour of a metal", "method": {"name": "r²SCAN", "program": "dft", "known_error": "In our tests on 21 metals, its reflectance near 633 nm missed the measured one by 4 percentage points in the median, but by 19 to 28 in copper, TiN and AuAl₂, and in an earlier test by 38 in VN."}, "notes": ["The spectrum is that of independent particles, without local fields or spin–orbit coupling. The free electrons' damping isn't calculated, but taken as 0.1 eV. The transitions between bands are smeared by 0.1 eV, and their lifetimes, which would smooth peaks and dips, are left out.", "A reflectance is a flat surface's at normal incidence, and the colour is that of its mirror reflection in daylight. They and ε are means over polarisations. The film is free-standing and has that mean ε, and the sunlight is AM1.5G. The sphere is far smaller than the wavelength, and a value for a range is a mean over photon energy. The dip is the lowest clear local minimum from 390 to 750 nm, and its place is only rough.", "r²SCAN misplaces the f levels of La, so the transitions from or to them are unreliable.", "The lowest plasmon is taken as the first energy at which ε₁ rises through zero with an ε₂ under 2, or under 5 if that zero is sharp. The strongest peak of energy loss can lie far higher. Over 8 eV ε₁ often grazes zero, so the plasmon can be many eV wide, and another zero could have counted. Its energy hasn't been tested against measurement."], "structure": {"cell": {"a": 4.378, "c": 10.19}, "sites": [["La", "2g", 0, 0.5, 0.2505], ["Pd", "1a", 0, 0, 0], ["Pt", "1b", 0.5, 0.5, 0], ["Pt", "2g", 0, 0.5, 0.6315], ["Al", "1c", 0.5, 0.5, 0.5], ["Al", "1d", 0, 0, 0.5], ["Al", "2g", 0, 0.5, 0.877]], "relaxed_in": "r²SCAN", "starting_structure": "a calculated one from the Alexandria database"}, "values": {"unscreened_plasma_energy_of_free_electrons_eV": 4.18, "least_unscreened_plasma_energy_over_polarisations_eV": 2.55, "polarisation_of_plasmon_and_onset": "across c", "lowest_plasmon_eV": 13.88, "interband_onset_eV": null, "reflectance_percent": {"450 nm": 49, "550 nm": 55, "633 nm": 60, "650 nm": 62}, "permittivity_at_633_nm": {"ε1": -7.2, "ε2": 12}, "dip_in_reflectance": {"wavelength_nm": 390, "reflectance_percent": 32}, "interband_ε2": {"0.5 eV": 77, "0.75 eV": 56, "1 eV": 40, "1.25 eV": 21, "1.5 eV": 17, "2 eV": 11, "3 eV": 6.0, "5 eV": 7.5}, "plasmonic_quality_−ε1/ε2_at_633_nm": 0.6, "colour_CIELAB": {"L*": 79, "a*": 1, "b*": 7, "C*": 7}, "sunlight_absorbed_by_an_opaque_piece_percent": 37, "daylight_through_a_10_nm_film_percent": 36, "width_of_hyperbolic_range_eV": 0.0, "absorption_of_a_small_sphere_in_water_um2_per_um3": {"400 to 700 nm": 27, "700 to 1350 nm": 5.7}, "mean_interband_ε2_from_800_to_2500_nm": 39}, "ground_state": {"method": "r²SCAN", "program": "dft", "energy_above_hull_meV_per_atom": 0, "magnetic_order": "none"}, "notes_on_the_results": {"notes": ["The free electrons' plasma energy is 4.18 eV (4.8 across c and 2.6 along c). The plasmon is given for light polarised across c, where the crystal conducts best. That polarisation's ε₁ first rises through zero at 3.14 eV, but with an ε₂ of 6.2 that is too damped to count as a plasmon. The lowest zero that is sharp, or has little loss, is the plasmon at 13.88 eV.", "Up to 8 eV, the mean ε₂ of the transitions between bands has a local peak of 9.1 at 3.4 eV. For light polarised across c, the ε₂ of the transitions between bands is already over 1 at 0.3 eV, the lowest energy that is looked at, so no onset is given. A clear window, in which it stays under 1 just above the plasmon, is looked for only where the plasmon lies under 5 eV.", "At 633 nm, by axis, ε is −5.2 + 12i across c and −11 + 12i along c. Depending on the polarisation, it reflects 56% across c and 68% along c, a contrast of 12 points.", "Between 0.5 and 5 eV, a small sphere of it in water absorbs with its most prominent peak at 2.96 eV, where its cross-section for each volume is 44 μm² per μm³ and ε is −2.5 + 6.6i for the polarisation that absorbs most. By 5 eV that cross-section has risen further, to 60. The sphere's plasmon needs ε₁ near −3.5 and a small ε₂.", "From 4.67 eV to 5.00 eV, ε₁ is negative for one polarisation and positive for another, and that is the widest of several such stretches. But to count as hyperbolic it has to be larger in size than ε₂ in both, and no such range is 0.05 eV wide. Within that stretch it comes nearest at 4.71 eV, where ε is 0.30 + 8.1i across c and −0.29 + 9.2i along c."]}, "run_times": {"this_property": ["r²SCAN single point with independent-particle optics (10 atoms, 294 k-points, 101 empty bands): 32 min on 4 vCPUs (AMD EPYC)."]}}